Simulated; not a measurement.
{"formula": "CuMg4O5", "space_group": "I4/mmm", "property": "electronic permittivity and Born charges", "method": {"name": "HSE06 perturbation theory, with the ions held, on the structure from r²SCAN, in its magnetic order", "program": "dft", "known_error": "In our tests of HSE06 on 15 magnetic insulators, beside four in which it gave no value or didn't finish, the electronic permittivity was typically 6% from the measured one, and no crystal's mean error was much over 10%, except in two compounds of Eu, whose values were 20 and 51% too high."}, "notes": ["HSE06, or a U, can also open a gap in a crystal that is really a metal, and an insulator's response then doesn't apply to it.", "The indices and the reflectance, at normal incidence, hold well below the gap and above the vibrations, and the polarisability is by Clausius and Mossotti's relation. A single permittivity is a mean over directions, and the single index and the reflectance follow from the mean electronic permittivity. The principal indices are listed lowest first, and the birefringence is their spread.", "Tensors have x along a and y in the plane of a and b, and a Born tensor is that of the atom at its site's listed position, with a row for each direction of the field. An element's sites are numbered in the structure's order.", "The structure's stability wasn't tested in HSE06.", "The remaining notes are on the crystal's structure and ground state.", "Without a U, r²SCAN can turn an insulating oxide or halide with moments into a metal.", "r²SCAN can give a metal moments that are too large, or that the real one lacks, and can choose the wrong order."], "caution": "Some of these results are doubtful; see the notes after them.", "values": {"electronic_permittivity": 3.52, "refractive_index": 1.88, "principal_refractive_indices": [1.868, 1.881, 1.881], "birefringence": 0.013, "reflectance_below_the_gap": 0.093, "electronic_polarisability_Å3_per_formula_unit": 10.1, "electronic_permittivity_tensor": [[3.54, 0, 0], [0, 3.54, 0], [0, 0, 3.49]], "born_charges_e": [{"site": "Cu", "mean": 2.03, "tensor": [[2.12, 0, 0], [0, 2.12, 0], [0, 0, 1.86]]}, {"site": "Mg1", "mean": 2.12, "tensor": [[2.0, 0, 0], [0, 2.0, 0], [0, 0, 2.35]]}, {"site": "Mg2", "mean": 1.98, "tensor": [[2.01, 0, 0], [0, 2.01, 0], [0, 0, 1.92]]}, {"site": "O1", "mean": -2.09, "tensor": [[-2.48, 0, 0], [0, -2.48, 0], [0, 0, -1.29]]}, {"site": "O2", "mean": -1.97, "tensor": [[-1.83, 0, 0], [0, -1.83, 0], [0, 0, -2.25]]}, {"site": "O3", "mean": -2.1, "tensor": [[-2.0, 0, 0], [0, -2.0, 0], [0, 0, -2.31]]}]}, "structure": {"cell": {"a": 2.984, "c": 20.876}, "sites": [["Cu", "2a", 0, 0, 0], ["Mg", "4e", 0, 0, 0.1999], ["Mg", "4e", 0, 0, 0.4019], ["O", "2b", 0, 0, 0.5], ["O", "4e", 0, 0, 0.0997], ["O", "4e", 0, 0, 0.3004]], "relaxed_in": "r²SCAN", "starting_structure": "a calculated one from the Materials Project"}, "ground_state": {"method": "r²SCAN", "program": "dft", "energy_above_hull_meV_per_atom": 38, "magnetic_order": "ferromagnetic", "kind_of_order_is_decided_in_this_method": false}, "notes_on_the_results": {"notes": ["The crystal has no gap in r²SCAN, and a separate run found one of 0.77 eV in HSE06.", "Where the gap without exact exchange is narrow or closed, as it is here, HSE06's electronic permittivity can be far off.", "The remaining notes are on the crystal's structure and ground state.", "Learned potentials relaxed some other structures of this formula and put them higher, and DFT didn't calculate them, so one may still be lower.", "The magnetic order is undecided, since the lowest states are too close to rank with confidence.", "The Cu ions lie on a symmetry axis and, by a rough count from the net moment, may have their d level partly filled, and no run started from a Jahn–Teller distortion that alternates from ion to ion. So r²SCAN could have missed a gap that needs such a distortion, or an order of the orbitals or charges."]}, "run_times": {"this_property": ["HSE06 single point (10 atoms, 100 k-points, spin-polarised): 18 s on 16 vCPUs (AMD EPYC).", "HSE06 DFPT permittivity and Born charges with their ground state (10 atoms, 100 k-points, spin-polarised): 16 min on 16 vCPUs (AMD EPYC).", "HSE06 DFPT permittivity and Born charges with their ground state (10 atoms, 392 k-points, spin-polarised): 18 min on 32 vCPUs (AMD EPYC).", "PBEsol+U single point, 5 runs (10 atoms, spin-polarised): from 5 s (49 k-points, light settings) to 30 s (1,152 k-points) on 4 vCPUs (AMD EPYC), summing to 58 s.", "PBEsol+U search for the lowest filling of the orbitals, 2 runs (10 atoms, 25 k-points, spin-polarised, light settings): 3 to 19 s each on 4 vCPUs (AMD EPYC).", "PBEsol+U single point with band energies (10 atoms, 1,152 k-points, bands at 218 k-points, spin-polarised): 10 s on 16 vCPUs (AMD EPYC).", "PBEsol+U single point with band energies (10 atoms, 1,152 k-points, bands at 15 k-points, spin-polarised): 31 s on 4 vCPUs (AMD EPYC).", "Together these used 14 vCPU-hours."]}}